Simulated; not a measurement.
{"formula": "Sm3MnAlS7", "space_group": "P6_3", "property": "surface energy and band edges", "of": {"face": "(1 1 -2 0)", "termination": "half a plane of S, with S (out of SmS2) at 0.20 Å, Sm at 0.93 Å, SmS (out of SmS2) at 1.34 Å, half a plane of S at 1.63 Å and Sm at 2.87 Å beneath it as cut"}, "method": {"name": "r²SCAN on a slab, with HSE06 for the band edges that are marked so", "program": "our DFT code", "known_error": "Magnets with a gap are untested, and on ten faces of other crystals ionisation energies were on average 0.8 eV too low in r²SCAN and 0.4 eV off in HSE06, and up to 1.7 and 1.1 too low."}, "notes": ["The slab was started in the crystal's magnetic order, and no other was tried at the face.", "The band edges are the crystal's own, and leave out the face's states in the gap.", "The moments are sizes, for each element's outermost atoms, however deep those lie. Each is within a sphere whose radius is about 0.4 of its atom's shortest bond, so a change in that bond at the face changes the value by that alone.", "The cut isn't flat, but goes round some atoms.", "The slab's atoms weren't shaken in DFT, so any distortion that orders the orbitals at the face may have been missed. In our tests with a U on six faces whose ions have a choice of orbitals, shaking lowered two surface energies, by 12 and 23%.", "The band edges leave out the 4f levels of Sm, which may really lie in the gap and set the ionisation energy or the affinity.", "The slab is bare and stoichiometric. A learned potential (PET-OMat) chose its cut and starting positions, from which r²SCAN relaxed it, with its middle held. A reconstruction may have been missed.", "The remaining notes are on the crystal's structure and ground state.", "Sm is calculated as trivalent, with its 4f electrons held in the core, so their moment and levels are left out. Its PAW file is pslibrary's, regenerated with an added f projector that was set by agreement with VASP.", "Sm's empty 4f level may really lie below the conduction band, and narrow the gap.", "r²SCAN can choose the wrong magnetic order, or give one to a crystal that really has none."], "caution": "Some of these results are doubtful; see the notes after them.", "values": {"surface_energy_J_per_m2": 0.85, "ionisation_energy_eV": 5.94, "electron_affinity_eV": 4.08, "ionisation_energy_hse06_eV": 6.54, "electron_affinity_hse06_eV": 3.71, "gap_at_face_eV": 1.51, "filled_surface_states_above_valence_top_eV": 0.14, "empty_surface_states_below_conduction_bottom_eV": 0.2, "tensile_surface_stress_averaged_over_directions_N_per_m": -0.1, "outer_atoms_move_out_from_slab_middle_A": {"S": -0.23}, "moment_within_spheres_of_topmost_atoms_μB": {"Mn": 4.0}, "their_moment_within_spheres_in_the_crystal_μB": {"Mn": 4.2}}, "structure": {"cell": {"a": 9.856, "c": 6.156}, "sites": [["Sm", "6c", 0.15, 0.3784, 0], ["Mn", "2a", 0, 0, 0.3104], ["Al", "2b", "1/3", "2/3", 0.4221], ["S", "2b", "1/3", "2/3", 0.784], ["S", "6c", 0.0954, 0.5745, 0.2715], ["S", "6c", 0.0991, 0.2397, 0.5751]], "relaxed_in": "r²SCAN", "starting_structure": "a calculated one from the Materials Project", "slab": {"atoms": 120, "thickness_A": 24.6, "surface_cell": {"a": 6.16, "b": 17.07, "gamma": 90.0}}}, "ground_state": {"method": "r²SCAN", "program": "our DFT code", "energy_above_hull_meV_per_atom": 0, "magnetic_order_without_4f_moments": "antiferromagnetic"}, "notes_on_the_results": {"notes": ["Those differ slightly, which adds to the error of any difference between the runs, and can by itself fail a check.", "Relaxing forms new Al–S bonds of 2.26 Å.", "It moves Al atoms by up to 1.2 Å, so the values are of a face that has rearranged, and may no longer end as it was cut.", "The cut breaks 11.4 Sm–S (2.85 to 3.03 Å) and 7.6 Mn–S (2.52 to 2.62 Å) bonds per nm², besides 3.8 Sm–Mn (3.46 Å) contacts, for the two new faces together.", "Another cut of this face gives 0.82 J/m².", "The remaining notes are on the crystal's structure and ground state.", "Without a U, the gap in r²SCAN of a compound with moments on an open d shell can be several times too narrow."]}, "run_times": {"this_property": ["The learned potential PET-OMat, first guess at the structure, which DFT may not use (24 atoms): 12 s on 4 vCPUs (Intel Xeon).", "The learned potential PET-OMat, screening and relaxations of candidate slabs, 6 runs: from 67 s (at most 96 atoms, 1 face) to 3.5 min (at most 96 atoms, 13 faces) on 16 vCPUs, summing to 12 min.", "Our DFT code, r²SCAN single point, 21 runs (spin-polarised): from 9 s (24 atoms, 36 k-points) to 9.8 min (120 atoms, 6 k-points, cell with vacuum) on 16 vCPUs, summing to 71 min.", "Our DFT code, r²SCAN single point, 2 runs (120 atoms, 30 k-points, spin-polarised, cell with vacuum): 28 to 40 min each on 32 vCPUs.", "Our DFT code, r²SCAN relaxation in a fixed cell, 6 runs (spin-polarised, cell with vacuum): from 1.9 min (48 atoms, 6 k-points, 6 steps) to 4.6 min (120 atoms, 3 k-points, 6 steps) on 16 vCPUs (Intel Xeon), summing to 19 min.", "Our DFT code, r²SCAN single point with band energies, 4 runs (spin-polarised): from 19 s (24 atoms, 36 k-points, bands at 1 k-point) to 18 min (120 atoms, 8 k-points, bands at 17 k-points, cell with vacuum) on 16 vCPUs, summing to 30 min.", "Our DFT code, HSE06 single point with band energies (24 atoms, 36 k-points, bands at 2 k-points, spin-polarised): 10 min on 16 vCPUs (AMD EPYC).", "Our DFT code, HSE06 single point (48 atoms, 4 k-points, spin-polarised, cell with vacuum): 34 min on 16 vCPUs (AMD EPYC).", "Our DFT code, HSE06 single point, 2 runs (72 atoms, 2 k-points, spin-polarised, cell with vacuum): 26 to 45 min each on 32 vCPUs.", "Our DFT code, r²SCAN single point, 2 runs (72 atoms, spin-polarised, cell with vacuum): 10 min (9 k-points) and 15 min (36 k-points) on 16 vCPUs (Intel Xeon).", "Together these used 128 vCPU-hours.", "These runs were for 8 cuts of its faces together."]}}